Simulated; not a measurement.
{"formula": "Y2MnO2Se2", "space_group": "P-4m2", "property": "relaxed structure and formation energy", "method": {"name": "r²SCAN", "program": "dft", "known_error": "On compounds other than oxides and halides in our tests, it missed measured formation enthalpies by 0.06 eV per atom and volumes by 1.6% on average. Its competing phases and elements may have used any of our builds. Put on one zero, their energies agreed within 0.13 meV per atom in nine of ten, but about one magnetic run in fifty ended in another state."}, "notes": ["A learned potential took the relaxation's first steps, and DFT finished it. No distortion of lower symmetry was looked for, except any that an order of spins or orbitals brings, so the crystal may be unstable against one.", "The hull is built from a list of measured and predicted phases of these elements, in the same method. Most of those were relaxed by a learned potential and then loosely by DFT, which in a few left the potential's cell as it was.", "In our tests the cohesive energies of 22 transition metals missed by 0.4 eV per atom on average, and a compound carries its elements' errors in proportion.", "A label such as O1 counts that element's sites, in the structure's order.", "Its gap is called direct or indirect in the zone of the magnetic cell, which is twice as large as the crystal's primitive cell and folds its bands.", "r²SCAN can choose the wrong magnetic order, or give one to a crystal that really has none."], "caution": "Some of these results are doubtful; see the notes after them.", "structure": {"cell": {"a": 3.857, "c": 8.95}, "sites": [["Y", "2g", 0, 0.5, 0.3753], ["Mn", "1a", 0, 0, 0], ["O", "1c", 0.5, 0.5, 0.5], ["O", "1d", 0, 0, 0.5], ["Se", "2g", 0, 0.5, 0.8184]], "relaxed_in": "r²SCAN", "before_relaxation": {"source": "a guess, made by putting other elements into another crystal's structure, and relaxing or resizing it with learned potentials", "space_group": "P-4m2", "cell": {"a": 3.859, "c": 9.032}, "sites": [["Y", "2g", 0, 0.5, 0.3764], ["Mn", "1a", 0, 0, 0], ["O", "1c", 0.5, 0.5, 0.5], ["O", "1d", 0, 0, 0.5], ["Se", "2g", 0, 0.5, 0.8161]]}}, "values": {"formation_energy_eV_per_atom": -2.695, "energy_above_hull_meV_per_atom": 17, "cohesive_energy_eV_per_atom": 5.87, "band_gap_eV": 2.33, "gap_is_direct": false, "least_direct_gap_eV": 2.58, "density_g_per_cm3": 5.27, "volume_Å3_per_atom": 19.02, "magnetic_order": "antiferromagnetic", "kind_of_order_is_decided_in_this_method": true, "net_moment_μB_per_formula_unit": 0.0, "dimensions_of_bonding": 3, "is_polar": false, "nearest_neighbours_Å": {"Y–O": 2.23, "Mn–Se": 2.52}, "neighbours": {"Y": "4 O at 2.23 Å and 4 Se at 3.23 Å [YO₄Se₄ square antiprism; 1 more Se at 3.97 Å]", "Mn": "4 Se at 2.52 Å [MnSe₄ tetrahedron, angles 100 to 115°]", "O1": "4 Y at 2.23 Å", "O2": "4 Y at 2.23 Å", "Se": "2 Mn at 2.52 Å (100° apart) and 4 Y at 3.23 Å"}, "shortest_distances_of_other_pairs_Å": {"Y–Y": 3.52, "Mn–Mn": 3.86, "Y–Mn": 3.87}, "lowest_mixture_of_other_formulas": [{"formula": "Y2O2Se", "space_group": "P-3m1", "share_of_atoms": 0.714, "formation_energy_eV_per_atom": -3.421, "structure_is_from": "the Materials Project"}, {"formula": "MnSe", "space_group": "F-43m", "share_of_atoms": 0.286, "formation_energy_eV_per_atom": -0.94, "structure_is_from": "the Materials Project"}], "energy_above_that_mixture_meV_per_atom": 17}, "notes_on_the_results": {"notes": ["Through its 4 O and 4 Se, Y shares faces with 4 Y, edges with 4 Y and 2 Mn, and corners with 4 Y and 4 Mn. Through its 4 Se, Mn shares edges with 4 Y, and corners with 8 Y and 4 Mn (Mn–Se–Mn 100°).", "The formation energy is relative to hcp Y (ferromagnetic in r²SCAN, unlike the real metal; the moments lower that metal by about 40 meV per Y atom), antiferromagnetic δ-Mn (lower in r²SCAN than its usual form), O₂ molecules and trigonal Se.", "The MnSe in the mixture lies 40 meV per atom below its usual form, which is in space group Fm-3m (COD 1541251).", "Learned potentials relaxed some other structures of this formula and put them higher, and DFT didn't calculate them, so one may still be lower. The nearest is in space group Cmc2_1, and is estimated to lie about 40 meV per atom higher.", "The relaxed crystal is itself among the listed phases, one built by analogy with a form of Ce₂MnO₂Se₂.", "Without a U, the gap in r²SCAN of a compound with moments on an open d shell can be several times too narrow."]}, "run_times": {"relaxation_and_ground_state": ["The learned potential PET-OMat, first guess at the structure, which DFT may not use (7 atoms): 10 s on 4 vCPUs (AMD EPYC).", "r²SCAN single point, 11 runs (spin-polarised): from 9 s (7 atoms, 72 k-points, light settings) to 46 s (14 atoms, 147 k-points) on 4 vCPUs (AMD EPYC), summing to 3.7 min.", "r²SCAN relaxation, 2 runs (spin-polarised, 6 steps): 19 s (7 atoms, 72 k-points) and 34 s (14 atoms, 36 k-points) on 4 vCPUs (AMD EPYC).", "r²SCAN single point with band energies, 2 runs (14 atoms, 147 k-points, spin-polarised): 20 s (bands at 16 k-points) and 26 s (bands at 50 k-points) on 16 vCPUs (AMD EPYC).", "Together these used 31 vCPU-minutes."]}}